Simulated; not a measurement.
{"formula": "C9H8Cl2O", "space_group": "P2_1/c", "property": "refractive index and optical absorption", "method": {"name": "r²SCAN+rVV10 by independent particles, moved to HSE06's gap, without excitons, local fields, phonons or spin–orbit coupling", "program": "dft", "known_error": "In our tests on three crystals of molecules or rare-gas atoms the refractive index was 6 to 9% too high, partly because their relaxed cells are denser than the measured ones."}, "notes": ["Local fields, which are strong in a molecule or a molecular ion, would lower the index most along its bonds, and can halve the birefringence, though they hardly changed a carbonate's.", "The onsets rest on HSE06's gap, which is too narrow in such crystals, and leave out excitons, which lower a real edge and so take back much of that error, or reverse it. In our two tests, that gap lay 0.3 and 0.4 eV above the measured edge of absorption.", "The remaining notes are on the crystal's structure and ground state.", "In a crystal of molecules, the gap in r²SCAN+rVV10 was typically 35 to 45% narrower than by G₀W₀ in our tests."], "values": {"refractive_index_at_long_wavelengths": 1.77, "electronic_permittivity": 3.14, "refractive_index_at_589_nm": 1.83, "refractive_index_at_589_nm_by_polarisation": {"at 33° from c": 1.64, "along b": 1.82, "at 28° from a": 2.01}, "birefringence_at_long_wavelengths": 0.307, "birefringence_at_589_nm": 0.372, "abbe_number": 18, "onset_of_direct_absorption_at_1_per_μm_eV": 3.99, "onset_above_band_gap_eV": 0.24, "onset_of_direct_absorption_at_10_per_μm_eV": 4.08, "direct_absorption_at_589_nm_per_μm": 0, "efficiency_of_an_ideal_solar_cell_0.5_μm_thick_by_direct_absorption_percent": 0.1}, "structure": {"cell": {"a": 6.436, "b": 9.8, "c": 13.99, "beta": 94.14}, "sites": [["C", "4e", 0.0233, -0.0122, 0.1545], ["C", "4e", 0.0748, 0.7474, 0.6136], ["C", "4e", 0.0998, 0.217, 0.34], ["C", "4e", 0.1398, 0.6113, 0.6105], ["C", "4e", 0.148, 0.0469, 0.7964], ["C", "4e", 0.2113, 0.1835, 0.7929], ["C", "4e", 0.3288, 0.5709, 0.5615], ["C", "4e", 0.3905, 0.2289, 0.7417], ["C", "4e", 0.4685, 0.1334, 0.6648], ["H", "4e", 0.0696, 0.094, 0.1507], ["H", "4e", 0.1637, 0.6743, 0.0798], ["H", "4e", 0.1498, 0.1116, 0.3376], ["H", "4e", 0.2335, 0.5334, 0.2634], ["H", "4e", 0.2834, -0.0254, -0.0083], ["H", "4e", 0.4288, 0.6581, 0.5492], ["H", "4e", 0.4183, 0.4938, 0.6031], ["H", "4e", 0.4729, 0.0265, 0.685], ["O", "4e", 0.471, 0.1596, 0.2545], ["Cl", "4e", 0.2786, 0.6772, 0.8657], ["Cl", "4e", 0.2829, 0.1494, 0.5628]], "relaxed_in": "r²SCAN+rVV10", "starting_structure": "a measured one from the Crystallography Open Database"}, "ground_state": {"method": "r²SCAN+rVV10", "program": "dft", "energy_above_hull_meV_per_atom": 204, "magnetic_order": "none"}, "notes_on_the_results": {"notes": ["Every transition is moved up by 0.82 eV, which makes the least direct gap 3.89 eV, as in HSE06. The band gap in HSE06 is 3.75 eV, and without phonons nothing is absorbed between the two.", "The transition across r²SCAN+rVV10's least direct gap, at Γ, is forbidden or nearly so: its Kane energy 2|p|²/m is under 0.01 eV. The first transition at that point whose mean Kane energy is 1 eV or more lies 0.20 eV higher.", "Some polarisation reaches 1 per μm at 3.91 eV, and at 4.11 eV all of them do, a spread of 0.20 eV. The first polarisation lies at 30° from a and the last at 42° from c, 82° apart.", "Up to 11 eV, the mean ε₂, smoothed by 0.1 eV, has peaks of 4.5 at 4.3 eV, 4.1 at 6.2 eV, 1.3 at 7.1 eV and 1.3 at 8.1 eV.", "The remaining notes are on the crystal's structure and ground state.", "Its volume ends 8% smaller than in the measured structure from which it began. The calculation leaves out thermal and zero-point expansion."]}, "run_times": {"this_property": ["HSE06 single point with band energies (80 atoms, 12 k-points, bands at 6 k-points): 55 s on 32 vCPUs (Intel Xeon).", "r²SCAN+rVV10 single point with independent-particle optics (80 atoms, 24 k-points, 12-point k-mesh for the optics, 332 bands, k·p interpolation between the k-points): 1.7 min on 16 vCPUs (Intel Xeon).", "r²SCAN+rVV10 single point with independent-particle optics (80 atoms, 24 k-points, 1 k-point for the optics, 115 empty bands): 59 s on 16 vCPUs (Intel Xeon).", "Together these used 73 vCPU-minutes."]}}